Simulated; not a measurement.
{"formula": "Rb3Cu8S6", "space_group": "C2/m", "property": "orbital make-up of the electronic states", "method": {"name": "r²SCAN, with Löwdin's projections of the states", "program": "our DFT code", "known_error": "In our tests on 61 crystals, our DFT code and VASP agreed within 0.05 eV on a centre and 1 point on a share nine times in ten, but another choice of orbitals often changes a share by 10 to 60% of itself, and typically moves a centre by 0.1 eV, or by 0.3 for an early metal's d and 0.7 for a metal's p."}, "notes": ["Our DFT code projects the states on free atoms' orbitals, made orthogonal by Löwdin's method, and our own script averages over energy, so counts and shares are approximate.", "A shell's centre is the mean energy of the middle 80% of its filled states, over all its element's atoms, and its marks are the means around their 10% and 90% points. Its count includes its share of the bonds, so a formally empty shell has one too.", "Energies are from the Fermi level, and states are counted down to −12 eV, or −17 for Rb 4p and S 3p. A shell may have gaps between its marks, so its centre is a mean and needn't be a level. Weight in a distant band can pull a mark far out, and the centre too.", "Densities of states are of both spins, and are converged to about 5%, except beside narrow peaks and in dips. Those at the Fermi level are averaged over about 0.1 eV, so beside a steep edge they take in its tail.", "The empty d shell of Rb isn't projected on, though those of Ca, Sr and Ba are. So the other atoms' figures take in part of that weight, and can read up to about a fifth higher than they would beside one of those three.", "The rest of the states lies in shells that aren't named, such as most elements' outer s, or in no orbital, as between the atoms. Most metals' empty p shells aren't projected on, so their neighbours' counts and shares take in part of that weight.", "These states are calculated without spin–orbit coupling, which would split Rb 4p."], "values": {"filled_shells": {"Rb 4p": {"electrons_per_atom": 6.0, "centre_eV": -11.77, "lower_mark_eV": -12.0, "upper_mark_eV": -11.5}, "Cu 3d": {"electrons_per_atom": 9.7, "centre_eV": -2.42, "lower_mark_eV": -4.2, "upper_mark_eV": -1.1}, "S 3p": {"electrons_per_atom": 5.1, "centre_eV": -3.85, "lower_mark_eV": -5.9, "upper_mark_eV": -0.7}}, "states_at_the_fermi_level_per_eV_per_atom": 0.34, "mean_states_per_eV_per_atom_in_ranges_from_the_fermi_level": {"−1.5 to 0 eV": 0.8, "−0.3 to 0 eV": 0.38, "0 to 0.3 eV": 0.2, "0 to 1.5 eV": 0.042}, "shares_at_the_fermi_level_percent": {"S 3p": 50, "Cu 3d": 47, "the rest": 4}, "states_at_the_fermi_level_per_eV_per_atom_of_its_element": {"Cu 3d": 0.34, "S 3p": 0.48}}, "structure": {"cell": {"a": 17.852, "b": 3.86, "c": 9.955, "beta": 107.93}, "sites": [["Rb", "2a", 0, 0, 0], ["Rb", "4i", 0.1923, 0, 0.2999], ["Cu", "4i", 0.0159, 0, 0.6393], ["Cu", "4i", 0.1968, 0, 0.9119], ["Cu", "4i", 0.405, 0, 0.2061], ["Cu", "4i", 0.4125, 0, 0.4627], ["S", "4i", 0.1497, 0, 0.6538], ["S", "4i", 0.3361, 0, 0.9805], ["S", "4i", 0.4609, 0, 0.6999]], "relaxed_in": "r²SCAN", "starting_structure": "a measured one from the Crystallography Open Database"}, "ground_state": {"method": "r²SCAN", "program": "our DFT code", "energy_above_hull_meV_per_atom": 27, "magnetic_order": "none"}, "notes_on_the_results": {"notes": ["Within 1.5 eV of the Fermi level the density of states, per eV and atom and averaged over about 0.1 eV, is highest (1.28) at −0.90 eV. Unaveraged, it is under 0.002, as in a gap or a very light band, from about +0.23 to +1.23 eV."]}, "run_times": {"this_property": ["Our DFT code, r²SCAN single point with density of states (17 atoms, 400 k-points, 2,268-point k-mesh for the density of states): 2.9 min on 16 vCPUs (AMD EPYC)."]}}